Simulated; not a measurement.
{"formula": "LaP2", "space_group": "Cc", "property": "orbital make-up of the electronic states", "method": {"name": "r²SCAN, with Löwdin's projections of the states", "program": "our DFT code", "known_error": "In our tests on 61 crystals, our DFT code and VASP agreed within 0.05 eV on a centre and 1 point on a share nine times in ten, but another choice of orbitals often changes a share by 10 to 60% of itself, and typically moves a centre by 0.1 eV, or by 0.3 for an early metal's d and 0.7 for a metal's p."}, "notes": ["Our DFT code projects the states on free atoms' orbitals, made orthogonal by Löwdin's method, and our own script averages over energy, so counts and shares are approximate.", "A shell's centre is the mean energy of the middle 80% of its filled states, over all its element's atoms, and its marks are the means around their 10% and 90% points. Its count includes its share of the bonds, so a formally empty shell has one too.", "Energies are from the valence-band top, and states are counted down to −12 eV, or −17 for La 5d and P 3p. A shell may have gaps between its marks, so its centre is a mean and needn't be a level. Weight in a distant band can pull a mark far out, and the centre too.", "The shares of the highest filled and the lowest empty state are means over any states that are degenerate with them. Those within 0.3 eV can differ, since a flatter band nearby can outweigh that state.", "The rest of the states lies in shells that aren't named, such as most elements' outer s, or in no orbital, as between the atoms. Most metals' empty p shells aren't projected on, so their neighbours' counts and shares take in part of that weight.", "The d shell of La is wide enough to take in part of the neighbours' states, so its weight in the filled states can be too high.", "The f shell of La is empty in the free atom, so its count is mixed in from other states, and its weight in the filled states depends much on the projection.", "r²SCAN puts the empty f levels of La too low, so their share of the lowest empty states can be too high."], "structure": {"cell": {"a": 12.598, "b": 14.035, "c": 8.88, "beta": 134.65}, "sites": [["La", "4a", 0, 0.0376, 0], ["La", "4a", 0.1034, 0.4572, 0.9107], ["La", "4a", 0.1765, 0.2279, 0.7529], ["La", "4a", 0.3802, 0.1919, 0.5569], ["P", "4a", 0.0638, 0.1332, 0.3556], ["P", "4a", 0.2045, 0.3794, 0.3185], ["P", "4a", 0.2941, 0.129, 0.146], ["P", "4a", 0.3135, 0.0347, 0.9538], ["P", "4a", 0.3213, 0.3722, 0.6551], ["P", "4a", 0.3954, 0.3691, 0.1049], ["P", "4a", 0.4619, 0.2444, 0.3068], ["P", "4a", 0.4651, 0.1152, 0.9607]], "relaxed_in": "r²SCAN", "starting_structure": "a measured one from the Crystallography Open Database"}, "values": {"filled_shells": {"La 5d": {"electrons_per_atom": 2.0, "centre_eV": -2.98, "lower_mark_eV": null, "upper_mark_eV": -0.6}, "La 4f": {"electrons_per_atom": 0.2, "centre_eV": -1.47, "lower_mark_eV": -5.2, "upper_mark_eV": -0.3}, "P 3p": {"electrons_per_atom": 3.6, "centre_eV": -2.81, "lower_mark_eV": -7.6, "upper_mark_eV": -0.7}}, "shares_within_0.3_eV_of_the_valence_band_top_percent": {"P 3p": 67, "La 5d": 20, "La 4f": 8, "the rest": 6}, "shares_within_0.3_eV_of_the_conduction_band_bottom_percent": {"La 5d": 51, "P 3p": 28, "La 4f": 9, "the rest": 12}, "shares_of_the_highest_filled_state_percent": {"P 3p": 74, "La 4f": 11, "La 5d": 10, "the rest": 5}, "shares_of_the_lowest_empty_state_percent": {"La 5d": 54, "P 3p": 29, "La 4f": 7, "the rest": 10}}, "ground_state": {"method": "r²SCAN", "program": "our DFT code", "energy_above_hull_meV_per_atom": 0, "magnetic_order": "none"}, "notes_on_the_results": {"notes": ["Part of La 5d lies far down, among the s bands, which pull its lower mark down to −9.8 eV, so that isn't given as a value.", "The remaining notes are on the crystal's structure and ground state.", "At its size, the gap in r²SCAN is typically 20 to 40% too narrow, by our tests, and can be under half the real one."]}, "run_times": {"this_property": ["Our DFT code, r²SCAN single point with density of states (24 atoms, 4×4×4 k-mesh, 8×8×8 k-mesh for the density of states): 5.6 min on 16 vCPUs (Intel Xeon)."]}}